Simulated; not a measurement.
{"formula": "KCuMnCl5", "space_group": "C2/c", "property": "effective masses", "method": {"name": "r²SCAN+U+rVV10 without spin–orbit coupling or phonons, as the bare bands' conductivity masses, averaged over each edge's carriers at 300 K", "program": "The DFT code and BoltzTraP2 26.3.1", "known_error": "Our tests don't cover masses that fail their checks, or that are from a gap under 0.1 eV."}, "notes": ["These masses can depend strongly on the U, and with the same U two codes differed by a quarter in one of our tests. Real carriers in such a crystal may hop as small polarons, which are left out.", "The remaining notes are on the crystal's structure and ground state.", "r²SCAN binds monovalent Cu in halides too weakly against divalent Cu and the metal, by 0.3 to 0.5 eV for each Cu atom in our tests against measurement. So it makes the real CuCl, CuBr and CuI unstable, and halides with less Cu too stable.", "r²SCAN+U+rVV10 can choose the wrong magnetic order, or give one to a crystal that really has none."], "caution": "Some of these results are doubtful; see the notes after them.", "structure": {"cell": {"a": 7.848, "b": 11.712, "c": 9.15, "beta": 110.86}, "sites": [["K", "4e", 0, 0.333, 0.25], ["Cu", "4e", 0, 0.6742, 0.25], ["Mn", "4a", 0, 0, 0], ["Cl", "4e", 0, 0.0708, 0.25], ["Cl", "8f", 0.0816, 0.2061, 0.5934], ["Cl", "8f", 0.1687, 0.4473, 0.9368]], "relaxed_in": "r²SCAN+U+rVV10 (U = 1.7 eV on Mn)", "starting_structure": "a calculated one from the Alexandria database"}, "values": {"electron_mass_mₑ": null, "hole_mass_mₑ": null}, "ground_state": {"method": "r²SCAN+U+rVV10", "program": "dft", "energy_above_hull_meV_per_atom": 53, "magnetic_order": "ferrimagnetic"}, "notes_on_the_results": {"notes": ["Carrier masses, by BoltzTraP2 on the DFT code's bands in r²SCAN+U+rVV10 without spin–orbit coupling, whose gap is 0.06 eV. They are averaged over the carriers in all of a band edge's valleys at 300 K, with one relaxation time. Below, k is in the reciprocal axes of the conventional cell. The figures in these notes are only a guide, and aren't given as values.", "Electrons, whose edge lies at a point near k = (0.06, 1, −0.36): 1.08 mₑ at 19° from [101], 1.97 along b and 4.46 at 10° from [10−1], with a harmonic mean of 1.81. Their density-of-states mass, that of one band with both spins which would hold as many carriers as all their valleys do, is 2.59 mₑ. At the edge's own wavevector, the next band of its spin lies 0.19 eV higher. Among the states within 0.1 eV of the edge, that vertical distance falls to zero. The other spin's edge lies about 3.54 eV higher.", "Holes, whose edge lies at a point near k = (0.45, 0, −0.05): 0.35 mₑ at 15° from [101], 0.78 at 6° from [10−1] and 5.28 along b, with a harmonic mean of 0.69. Their density-of-states mass, that of one band with both spins which would hold as many carriers as all their valleys do, is 1.30 mₑ. At the edge's own wavevector, the next band of its spin lies 0.52 eV lower. Among the states within 0.1 eV of the edge, that vertical distance falls to about 0.35 eV. The other spin's edge lies about 0.88 eV lower.", "With a gap under 0.1 eV the masses are unsure, since a slight error in the levels could close it, or change a light mass greatly.", "The remaining notes are on the crystal's structure and ground state.", "The gap depends on the magnetic order: on the k-points of the final runs in r²SCAN+U+rVV10, an order with opposed spins at +4.8 meV per Cu or Mn atom has a gap of about 0.5 eV, where the given order has none.", "The crystal has moments on Cu, which has no U, and in our tests on such compounds so narrow a gap in r²SCAN+U+rVV10 was typically a seventh of HSE06's."]}, "run_times": {"this_property": ["r²SCAN+U+rVV10 single point with band energies, 7 runs (16 atoms, 240 k-points, spin-polarised): from 39 s (bands at 35 k-points) to 91 s (bands at 320 k-points) on 16 vCPUs (AMD EPYC), summing to 7.8 min.", "BoltzTraP2, band interpolation and Boltzmann transport (16 atoms, 5 bands, 581 irreducible k-points): 36 s on 4 vCPUs (AMD EPYC).", "Together these used 2.1 vCPU-hours."]}}